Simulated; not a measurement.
{"material": "In₀.₀₆₂₅Ga₀.₉₃₇₅N/In₀.₁₈₇₅Al₀.₈₁₂₅N on ZnO(0001)", "family": "junctions of wurtzite nitrides and oxides", "design": {"substrate": "ZnO", "face": "0001", "first": "In0.0625Ga0.9375N", "second": "In0.1875Al0.8125N"}, "junction": "In₀.₀₆₂₅Ga₀.₉₃₇₅N/In₀.₁₈₇₅Al₀.₈₁₂₅N on ZnO(0001)", "substrate": "ZnO", "face": "0001", "method": "VASP 6.6.1, with our DFT code for larger cells. Each layer is strained to the substrate's lattice and relaxed in r²SCAN+rVV10. Its band edges are HSE06's, plus the shift that spin–orbit coupling gives the valence edge in r²SCAN. In the first layer, the runs without and with the coupling were repeated with a tighter solver, and the shift is from those. A superlattice of the two, relaxed in r²SCAN, lines them up. An alloy's conduction edge is the centre of its lowest unfolded valley. For the second layer, our DFT code then relaxed the small cell and several random ones of 256 atoms in r²SCAN+rVV10, under the same strain, and calculated their levels in HSE06. The random cells' mean edges take the place of the small cell's. They are lined up with that cell by the mean potential at their atoms. The two programs' energies are matched at the small cell's highest filled and lowest empty levels, and our DFT code's unfolded weights are scaled to match VASP's in the small cell. The superlattice, the spin–orbit shift and the structures that are shown are the small cell's.", "check_against_measurements": {"summary": "Against ten measured wurtzite junctions, all with GaN or ZnO as one side, changes in the barrier for holes were worse than predicting none. That comes from ScAlN on GaN, which missed a second-hand value (Jin et al., 2020, as quoted by Lonergan et al., 2026) by 0.79 eV. Our DFT code gives the same barrier within 0.01, and the cause is unchecked. Scandium was left out of these rules after that was seen. The other nine missed by 0.07 on average, where their measured barriers average only 0.11 and none is over 0.25, so they miss the bar too. Of four barriers for electrons, two came out at about half the measured value, and one at over twice it. Larger barriers are unchecked, and the gaps weren't scored.", "properties": {"barrier for electrons": {"bar": "missed, with only four measured junctions against the six needed, which were 0.18 eV off on barriers that average 0.33", "least_change_taken_as_resolved": "0.35 eV"}, "barrier for holes": {"bar": "missed, with an error in a change of 0.25 eV, or 0.09 without one junction with scandium, where predicting no change has 0.17 and the bar is half of that", "least_change_taken_as_resolved": "0.35 eV"}}, "failed": {"barrier for holes, counting one junction with scandium, which was then left out of the family": "an error in a change of 0.25 eV, against a bar of 0.09 and 0.17 for predicting no change"}}, "limits": "The atoms are at rest and the interfaces abrupt. Each layer is taken as coherent and uniform, whether or not it could be grown so. This method's gaps are mostly too small, by up to about 0.3 eV in cubic III–V compounds, 0.5 in cubic II–VI ones and 0.9 in ZnO, so it can close a narrow gap that is really open. On this polar face the layers' polarisation gives them fields. The barriers are the steps at the interfaces, without those. In the second layer, the small cell lines indium up in a chain, which tends to lift and split its top valence levels. That is why the edges are from larger cells. The splitting and the structures that are shown, the superlattice's too, have the chain, and aren't the random alloy's. The random cells' standard errors are only from the scatter between them, and their edges aren't known to have converged with their size. In the second layer, the highest level of some random cells is a tail state with little of Γ's weight, and their band itself lies lower. The alloy of the first layer has only its small cell. An alloy's small cell can split its top valence bands without any strain, which lifts its valence edge. The small cell also mixes the valleys, so the conduction edge can lie 0.3 eV or more above the cell's lowest level, and is then uncertain by about 0.1. The line-up is the mean over two cuts of the alloy's cell, of which the first is shown. The check against measurements was made without the larger cells or the tighter solver, so it doesn't test those steps.", "definition": "A barrier is the step in energy that a carrier meets in passing from the first layer into the second, as the mean of the superlattice's two interfaces. For electrons it is the second layer's conduction edge less the first's, and for holes the first layer's valence edge less the second's.", "barriers_eV": {"HSE06": {"electrons": 0.517, "holes": 0.353}, "HSE06 with spin–orbit coupling": {"electrons": 0.517, "holes": 0.359}}, "alignment_as_calculated": "of type I, with both carriers in the first layer", "fields_along_0001_in_the_superlattices_layers_MV_per_cm": [-2.5, 3.6], "first_layer": {"material": "In0.0625Ga0.9375N", "cell": "one special quasirandom structure of 32 atoms", "unstrained_a_by_Vegards_law_A": 3.204, "mean_strain_in_plane_percent": 0.75, "strain_along_growth_axis_percent": -0.33, "mean_tensile_stress_in_plane_GPa": 3.1, "mean_bond_lengths_A": {"Ga–N": 1.959, "In–N": 2.103}, "band_gap_eV": {"HSE06": 2.893, "HSE06 with spin–orbit coupling": 2.89}, "HSE06_valleys_above_conduction_edge_eV": {"Γ": [0.0], "U": [2.37, 2.37, 2.37], "M": [3.24, 3.24, 3.24], "K": [3.45]}, "r2SCAN_splitting_of_top_two_valence_bands_by_strain_and_the_cells_low_symmetry_eV": 0.005, "structure_before_relaxing": {"cell_A": [[6.456, 0.0, 0.0], [-3.228, 5.591, 0.0], [0.0, 0.0, 10.381]], "symbols": ["In", "N", "Ga", "N", "Ga", "N", "Ga", "N", "Ga", "N", "Ga", "N", "Ga", "N", "Ga", "N", "Ga", "N", "Ga", "N", "Ga", "N", "Ga", "N", "Ga", "N", "Ga", "N", "Ga", "N", "Ga", "N"], "positions_A": [[0.0, 1.864, 1.298], [0.0, 1.864, 3.244], [1.614, 0.932, 3.893], [1.614, 0.932, 0.649], [0.0, 1.864, 6.488], [0.0, 1.864, 8.435], [1.614, 0.932, 9.084], [1.614, 0.932, 5.84], [-1.614, 4.659, 1.298], [-1.614, 4.659, 3.244], [0.0, 3.727, 3.893], [0.0, 3.727, 0.649], [-1.614, 4.659, 6.488], [-1.614, 4.659, 8.435], [0.0, 3.727, 9.084], [0.0, 3.727, 5.84], [3.228, 1.864, 1.298], [3.228, 1.864, 3.244], [4.842, 0.932, 3.893], [4.842, 0.932, 0.649], [3.228, 1.864, 6.488], [3.228, 1.864, 8.435], [4.842, 0.932, 9.084], [4.842, 0.932, 5.84], [1.614, 4.659, 1.298], [1.614, 4.659, 3.244], [3.228, 3.727, 3.893], [3.228, 3.727, 0.649], [1.614, 4.659, 6.488], [1.614, 4.659, 8.435], [3.228, 3.727, 9.084], [3.228, 3.727, 5.84]]}, "structure_after_relaxing": {"cell_A": [[6.456, 0.0, 0.0], [-3.228, 5.591, 0.0], [0.0, 0.0, 10.393]], "symbols": ["In", "N", "Ga", "N", "Ga", "N", "Ga", "N", "Ga", "N", "Ga", "N", "Ga", "N", "Ga", "N", "Ga", "N", "Ga", "N", "Ga", "N", "Ga", "N", "Ga", "N", "Ga", "N", "Ga", "N", "Ga", "N"], "positions_A": [[-0.0, 1.864, 1.296], [0.0, 1.864, 3.42], [1.628, 0.923, 3.928], [1.711, 0.876, 0.598], [0.0, 1.864, 6.487], [0.0, 1.864, 8.46], [1.631, 0.922, 9.051], [1.622, 0.927, 5.881], [-1.604, 4.665, 1.282], [-1.61, 4.661, 3.256], [-0.0, 3.744, 3.928], [0.0, 3.84, 0.598], [-1.621, 4.655, 6.488], [-1.625, 4.653, 8.437], [-0.0, 3.747, 9.051], [-0.0, 3.736, 5.881], [3.228, 1.852, 1.282], [3.228, 1.859, 3.256], [4.828, 0.923, 3.928], [4.745, 0.876, 0.598], [3.228, 1.872, 6.488], [3.228, 1.876, 8.437], [4.825, 0.922, 9.051], [4.834, 0.927, 5.881], [1.604, 4.665, 1.282], [1.61, 4.661, 3.256], [3.228, 3.727, 3.879], [3.228, 3.727, 0.666], [1.621, 4.655, 6.488], [1.625, 4.653, 8.437], [3.228, 3.727, 9.088], [3.228, 3.727, 5.84]]}}, "second_layer": {"material": "In0.1875Al0.8125N", "cell": "one special quasirandom structure of 32 atoms, and 6 random cells of 256 for its edges", "unstrained_a_by_Vegards_law_A": 3.184, "mean_strain_in_plane_percent": 1.38, "strain_along_growth_axis_percent": -0.49, "mean_tensile_stress_in_plane_GPa": 6.1, "mean_bond_lengths_A": {"Al–N": 1.921, "In–N": 2.114}, "band_gap_eV": {"HSE06": 3.762, "HSE06 with spin–orbit coupling": 3.766}, "standard_errors_of_the_random_cells_mean_eV": {"valence_edge": 0.016, "conduction_edge": 0.004, "gap": 0.017}, "small_cells_HSE06_valleys_above_its_own_conduction_edge_eV": {"Γ": [0.0], "U": [1.77, 1.82, 1.77], "K": [2.34], "M": [2.49, 2.54, 2.49]}, "small_cells_r2SCAN_splitting_of_top_two_valence_bands_by_strain_and_its_low_symmetry_eV": 0.206, "small_cells_own_highest_level_above_the_valence_edge_eV": 0.129, "structure_before_relaxing": {"cell_A": [[6.456, 0.0, 0.0], [-3.228, 5.591, 0.0], [0.0, 0.0, 10.136]], "symbols": ["In", "N", "Al", "N", "Al", "N", "Al", "N", "Al", "N", "Al", "N", "Al", "N", "Al", "N", "In", "N", "Al", "N", "Al", "N", "Al", "N", "Al", "N", "In", "N", "Al", "N", "Al", "N"], "positions_A": [[0.0, 1.864, 1.267], [0.0, 1.864, 3.168], [1.614, 0.932, 3.801], [1.614, 0.932, 0.634], [0.0, 1.864, 6.335], [0.0, 1.864, 8.236], [1.614, 0.932, 8.869], [1.614, 0.932, 5.702], [-1.614, 4.659, 1.267], [-1.614, 4.659, 3.168], [0.0, 3.727, 3.801], [0.0, 3.727, 0.634], [-1.614, 4.659, 6.335], [-1.614, 4.659, 8.236], [0.0, 3.727, 8.869], [0.0, 3.727, 5.702], [3.228, 1.864, 1.267], [3.228, 1.864, 3.168], [4.842, 0.932, 3.801], [4.842, 0.932, 0.634], [3.228, 1.864, 6.335], [3.228, 1.864, 8.236], [4.842, 0.932, 8.869], [4.842, 0.932, 5.702], [1.614, 4.659, 1.267], [1.614, 4.659, 3.168], [3.228, 3.727, 3.801], [3.228, 3.727, 0.634], [1.614, 4.659, 6.335], [1.614, 4.659, 8.236], [3.228, 3.727, 8.869], [3.228, 3.727, 5.702]]}, "structure_after_relaxing": {"cell_A": [[6.456, 0.0, 0.0], [-3.228, 5.591, 0.0], [0.0, 0.0, 10.17]], "symbols": ["In", "N", "Al", "N", "Al", "N", "Al", "N", "Al", "N", "Al", "N", "Al", "N", "Al", "N", "In", "N", "Al", "N", "Al", "N", "Al", "N", "Al", "N", "In", "N", "Al", "N", "Al", "N"], "positions_A": [[-0.0, 1.863, 1.269], [-0.0, 1.862, 3.434], [1.628, 0.906, 3.894], [1.597, 0.786, 0.475], [-0.0, 1.869, 6.324], [-0.0, 1.878, 8.243], [1.606, 0.914, 8.788], [1.616, 0.909, 5.807], [-1.593, 4.68, 1.185], [-1.481, 4.748, 3.12], [0.0, 3.769, 3.828], [0.0, 3.86, 0.563], [-1.601, 4.652, 6.39], [-1.603, 4.647, 8.266], [0.0, 3.741, 8.834], [-0.0, 3.747, 5.752], [3.228, 1.843, 1.214], [3.228, 1.714, 3.359], [4.828, 0.906, 3.894], [4.859, 0.786, 0.475], [3.228, 1.849, 6.386], [3.228, 1.864, 8.291], [4.85, 0.914, 8.788], [4.84, 0.909, 5.807], [1.593, 4.68, 1.185], [1.481, 4.748, 3.12], [3.228, 3.767, 3.817], [3.228, 3.876, 0.599], [1.601, 4.652, 6.39], [1.603, 4.647, 8.266], [3.228, 3.75, 8.828], [3.228, 3.728, 5.954]]}}, "superlattice_before_relaxing": {"cell_A": [[6.456, 0.0, 0.0], [-3.228, 5.591, 0.0], [0.0, 0.0, 30.845]], "symbols": ["In", "N", "Ga", "N", "Ga", "N", "Ga", "N", "Ga", "N", "Ga", "N", "Ga", "N", "Ga", "N", "Ga", "N", "Ga", "N", "Ga", "N", "Ga", "N", "Ga", "N", "Ga", "N", "Ga", "N", "Ga", "N", "In", "N", "Ga", "N", "Ga", "N", "Ga", "N", "Ga", "N", "Ga", "N", "Ga", "N", "Ga", "N", "In", "N", "Al", "N", "Al", "N", "Al", "N", "Al", "N", "Al", "N", "Al", "N", "Al", "N", "In", "N", "Al", "N", "Al", "N", "Al", "N", "Al", "N", "In", "N", "Al", "N", "Al", "N", "In", "N", "Al", "N", "Al", "N", "Al", "N", "In", "N", "Al", "N", "Al", "N", "In", "N"], "positions_A": [[0.0, 1.864, 1.296], [0.0, 1.864, 3.42], [1.628, 0.923, 3.928], [1.711, 0.876, 0.598], [0.0, 1.864, 6.487], [0.0, 1.864, 8.46], [1.631, 0.922, 9.051], [1.622, 0.927, 5.881], [-1.604, 4.665, 1.282], [-1.61, 4.661, 3.256], [-0.0, 3.744, 3.928], [0.0, 3.84, 0.598], [-1.621, 4.655, 6.488], [-1.625, 4.653, 8.437], [-0.0, 3.747, 9.051], [-0.0, 3.736, 5.881], [3.228, 1.852, 1.282], [3.228, 1.859, 3.256], [4.828, 0.923, 3.928], [4.745, 0.876, 0.598], [3.228, 1.872, 6.488], [3.228, 1.876, 8.437], [4.825, 0.922, 9.051], [4.834, 0.927, 5.881], [1.604, 4.665, 1.282], [1.61, 4.661, 3.256], [3.228, 3.727, 3.879], [3.228, 3.727, 0.666], [1.621, 4.655, 6.488], [1.625, 4.653, 8.437], [3.228, 3.727, 9.088], [3.228, 3.727, 5.84], [0.0, 1.864, 11.69], [0.0, 1.864, 13.813], [1.628, 0.923, 14.321], [1.711, 0.876, 10.991], [-1.604, 4.665, 11.676], [-1.61, 4.661, 13.649], [-0.0, 3.744, 14.321], [0.0, 3.84, 10.991], [3.228, 1.852, 11.676], [3.228, 1.859, 13.649], [4.828, 0.923, 14.321], [4.745, 0.876, 10.991], [1.604, 4.665, 11.676], [1.61, 4.661, 13.649], [3.228, 3.727, 14.272], [3.228, 3.727, 11.059], [-0.0, 1.863, 16.859], [-0.0, 1.862, 19.024], [1.628, 0.906, 19.484], [1.597, 0.786, 16.065], [-0.0, 1.869, 21.914], [-0.0, 1.878, 23.833], [1.606, 0.914, 24.378], [1.616, 0.909, 21.396], [-1.593, 4.68, 16.775], [-1.481, 4.748, 18.71], [-0.0, 3.769, 19.418], [0.0, 3.86, 16.153], [-1.601, 4.652, 21.98], [-1.603, 4.647, 23.856], [-0.0, 3.741, 24.423], [-0.0, 3.747, 21.342], [3.228, 1.843, 16.804], [3.228, 1.714, 18.949], [4.828, 0.906, 19.484], [4.859, 0.786, 16.065], [3.228, 1.849, 21.976], [3.228, 1.864, 23.881], [4.85, 0.914, 24.378], [4.84, 0.909, 21.396], [1.593, 4.68, 16.775], [1.481, 4.748, 18.71], [3.228, 3.767, 19.407], [3.228, 3.876, 16.188], [1.601, 4.652, 21.98], [1.603, 4.647, 23.856], [3.228, 3.75, 24.418], [3.228, 3.728, 21.544], [-0.0, 1.863, 27.029], [-0.0, 1.862, 29.194], [1.628, 0.906, 29.654], [1.597, 0.786, 26.235], [-1.593, 4.68, 26.945], [-1.481, 4.748, 28.88], [-0.0, 3.769, 29.588], [0.0, 3.86, 26.323], [3.228, 1.843, 26.974], [3.228, 1.714, 29.118], [4.828, 0.906, 29.654], [4.859, 0.786, 26.235], [1.593, 4.68, 26.945], [1.481, 4.748, 28.88], [3.228, 3.767, 29.577], [3.228, 3.876, 26.358]]}, "superlattice_after_relaxing": {"cell_A": [[6.456, 0.0, 0.0], [-3.228, 5.591, 0.0], [0.0, 0.0, 30.845]], "symbols": ["In", "N", "Ga", "N", "Ga", "N", "Ga", "N", "Ga", "N", "Ga", "N", "Ga", "N", "Ga", "N", "Ga", "N", "Ga", "N", "Ga", "N", "Ga", "N", "Ga", "N", "Ga", "N", "Ga", "N", "Ga", "N", "In", "N", "Ga", "N", "Ga", "N", "Ga", "N", "Ga", "N", "Ga", "N", "Ga", "N", "Ga", "N", "In", "N", "Al", "N", "Al", "N", "Al", "N", "Al", "N", "Al", "N", "Al", "N", "Al", "N", "In", "N", "Al", "N", "Al", "N", "Al", "N", "Al", "N", "In", "N", "Al", "N", "Al", "N", "In", "N", "Al", "N", "Al", "N", "Al", "N", "In", "N", "Al", "N", "Al", "N", "In", "N"], "positions_A": [[0.0, 1.875, 1.279], [0.0, 1.86, 3.42], [1.623, 0.922, 3.951], [1.709, 0.851, 0.622], [-0.0, 1.858, 6.499], [-0.0, 1.862, 8.466], [1.633, 0.924, 9.038], [1.618, 0.927, 5.899], [-1.585, 4.666, 1.357], [-1.599, 4.657, 3.314], [0.0, 3.728, 3.963], [-0.0, 3.861, 0.581], [-1.623, 4.653, 6.485], [-1.625, 4.656, 8.432], [-0.0, 3.747, 9.026], [-0.0, 3.727, 5.908], [3.228, 1.819, 1.331], [3.228, 1.841, 3.3], [4.833, 0.922, 3.951], [4.747, 0.851, 0.622], [3.228, 1.869, 6.485], [3.228, 1.874, 8.431], [4.823, 0.924, 9.038], [4.838, 0.927, 5.899], [1.585, 4.666, 1.357], [1.599, 4.657, 3.314], [3.228, 3.717, 3.889], [3.228, 3.724, 0.865], [1.623, 4.653, 6.485], [1.625, 4.656, 8.432], [3.228, 3.726, 9.058], [3.228, 3.723, 5.852], [-0.0, 1.874, 11.65], [0.0, 1.884, 13.778], [1.624, 0.909, 14.229], [1.714, 0.881, 10.979], [-1.608, 4.661, 11.622], [-1.615, 4.653, 13.583], [0.0, 3.77, 14.266], [-0.0, 3.844, 10.958], [3.228, 1.866, 11.649], [3.228, 1.883, 13.63], [4.832, 0.909, 14.229], [4.742, 0.881, 10.979], [1.608, 4.661, 11.622], [1.615, 4.652, 13.583], [3.228, 3.761, 14.249], [3.228, 3.728, 11.022], [0.0, 1.86, 16.869], [0.0, 1.86, 19.036], [1.624, 0.907, 19.509], [1.615, 0.772, 16.134], [-0.0, 1.87, 21.925], [-0.0, 1.882, 23.825], [1.605, 0.916, 24.368], [1.615, 0.91, 21.406], [-1.591, 4.675, 16.841], [-1.481, 4.744, 18.75], [0.0, 3.762, 19.447], [0.0, 3.874, 16.221], [-1.6, 4.654, 21.987], [-1.6, 4.65, 23.848], [-0.0, 3.744, 24.416], [-0.0, 3.746, 21.353], [3.228, 1.849, 16.859], [3.228, 1.713, 18.986], [4.832, 0.907, 19.509], [4.842, 0.772, 16.134], [3.228, 1.848, 21.982], [3.228, 1.865, 23.872], [4.851, 0.916, 24.368], [4.841, 0.91, 21.406], [1.591, 4.675, 16.841], [1.481, 4.744, 18.75], [3.228, 3.765, 19.442], [3.228, 3.882, 16.251], [1.6, 4.654, 21.987], [1.6, 4.65, 23.848], [3.228, 3.755, 24.401], [3.228, 3.729, 21.561], [0.0, 1.867, 27.01], [0.0, 1.865, 29.169], [1.646, 0.895, 29.586], [1.594, 0.79, 26.213], [-1.598, 4.68, 26.911], [-1.492, 4.741, 28.826], [-0.0, 3.791, 29.529], [-0.0, 3.862, 26.299], [3.228, 1.856, 26.93], [3.228, 1.73, 29.051], [4.81, 0.895, 29.586], [4.862, 0.79, 26.213], [1.598, 4.681, 26.911], [1.492, 4.741, 28.826], [3.228, 3.768, 29.575], [3.228, 3.883, 26.316]]}, "run_times": ["r²SCAN+rVV10 relaxation of the 32-atom cell in our DFT code (32 atoms): 16 s on 16 vCPUs (Intel Xeon).", "HSE06 levels of the 32-atom cell in our DFT code (32 atoms): 43 s on 16 vCPUs (Intel Xeon).", "r²SCAN+rVV10 relaxation of a random cell of 256 atoms in our DFT code, 6 runs (256 atoms): 147 to 444 s each on 32 vCPUs (AMD EPYC, Intel Xeon).", "HSE06 levels of a random cell of 256 atoms in our DFT code, 6 runs (256 atoms): 80 to 287 s each on 32 vCPUs (AMD EPYC, Intel Xeon)."]}